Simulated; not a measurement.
{"defect": "interstitial H", "place": "2.4 Å into the amorphous SiO₂ from interface 2, the C face, (000-1), of 4H-SiC under SiO₂", "stack": "SiO₂ on the polar faces of 4H-SiC (model 3)", "series": ["interstitial H in a stack of SiO₂ on the polar faces of 4H-SiC (model 3), by its depth at interface 2, the C face, (000-1), of 4H-SiC under SiO₂"], "model": "The clean cell has 280 atoms and is 11.1 × 11.1 Å in the plane. It repeats 15 Å of 4H-SiC and 12 Å of amorphous SiO₂, with no vacuum. In the plane the 4H-SiC has r²SCAN's lattice constant (a = 3.078 Å). The film is one small, fully bonded network of about 2.2 g/cm³, which stands in for the glass. Interface 1 has 11 Si–O bonds to the film, with one C adatom on a hollow between three Si (the H3 site). Interface 2 has six C–Si and three C–O bonds to the film. The cell is one of 48 networks that were annealed by switching bonds under a model of springs, with eight H atoms on chosen sorts of site. The learned potential PET-MAD relaxed the lowest, and r²SCAN chose among eight for a low energy, a clean gap, a small field in the channel and a usual density. The cell was aged until 47 anneals and pushes with PET-MAD proposed nothing that r²SCAN put 0.01 eV lower. r²SCAN then relaxed its atoms and its period. A real interface has many local structures, and this is only one.", "method": "Plane-wave PAW DFT in our DFT code, with waves that fade out about a cutoff of 510 eV and end at 561, the one k-point (¼, ¼, ¼) and 0.01 eV of Gaussian smearing. The meta-GGA r²SCAN and the screened hybrid HSE06 each relaxed all the atoms, at a fixed lattice. The learned potential PET-MAD, which knows no charge, relaxed 72 starts near this site and proposed 29 forms. Rough neutral single points, and then the relaxed states' orbitals, suggested which charges could be stable with the Fermi level between about -1.6 and 4.7 eV on HSE06's scale below. No charge past ±4 was tried, nor past ±2 in a cell that differs from the clean one only by an O atom or an added H. r²SCAN relaxed the likeliest forms, and some that were built by rule, with the charge +1, 0 or −1. In each charge that it held, it also relaxed any new form among the lowest two that another learned potential found from those forms and 32 or more distortions. That search had two rounds, whose starts and forms are counted together, repeats included. The second had more and other distortions, and handed up to twice as many forms to r²SCAN. HSE06 relaxed the lowest of them and further starts, with the charge +1, 0 or −1. Each charge's lowest state was then solved again, in every functional, with a free spin and a search for lower electronic states. A charge counts only if it stays at the defect. Its periodic images are removed by this study's own solution of Komsa and Pasquarello's model, with a Gaussian charge and a fitted dipole between layers of calculated permittivity, lined up at the far atoms. As a check, HSE06 relaxed each state again in a cell of twice the area, without that search. A layer's band edges are calculated apart, in the same functional on a k-mesh, and lined up by the potential at its inner atoms. They are the bulk material's, and lack a thin layer's confinement, though a monolayer's are those of the lone sheet. A crystal's have r²SCAN's shift from spin–orbit coupling, which nothing else has, and a glass's lie in the tails of its bands. No energy has vibrations or temperature.", "known_errors": "Against 10 measured levels of dangling bonds at Si and SiC under SiO₂, HSE06 was 0.58 eV off on average (28% of the gap). That failed our check, as it did no better between like cases than predicting no change. On Si its +1/0 levels were on average 0.31 eV too low (28%), and its 0/−1 levels 0.13 eV too high (12%). On SiC those of a C adatom over a second-layer C, which may not be the measured centre, were 2.01 eV too high (62%). On the hollow site, which was tried afterwards, its +1/0 level was 0.43 eV too low (13%), and its 0/−1 level 0.92 eV too high (28%). Against 46 measured levels of main-group defects in bulk crystals, placed in the middle of such stacks' channels, HSE06 gave a value for 43, and was 0.13 eV off on average (7% of the gap). That missed our marks, but beat predicting no change between like cases. Against 24 measured levels of transition metals placed likewise, HSE06 was 0.18 eV off on average (13% of the gap). That passed our check. Against 9 measured levels in insulators, which are less surely assigned, HSE06 gave a value for 7, and was 0.54 eV off on average (8% of the insulator's calculated gap), mostly too low. That missed our marks, but beat predicting no change between like cases. Against 36 measured valence offsets at insulators, HSE06 was 0.73 eV off on average (36% of their size), mostly too low. That missed our marks, but beat predicting no change between like cases. HSE06's isotropic hyperfine couplings were a median of 22% from 9 measured ones. That missed our marks, but beat predicting no change between like cases. This stack's HSE06 barrier for holes from 4H-SiC into amorphous SiO₂, at its (0001) face, is 0.30 eV (11%) under the median of 4 laboratories' measurements, which span 1.1 eV. This stack's HSE06 barrier for electrons from the valence edge of 4H-SiC into amorphous SiO₂, at its (0001) face, is 1.05 eV (18%) under one laboratory's measurement. A 4×4 k-mesh moved r²SCAN's formation energies of seven defects by up to 0.03 eV (about 1%) in a stack on Si that is 12 Å wide, and a Si vacancy's by 0.18 eV (about 5%) in one of 11 Å. The search for forms had one round unless the method says two, and it can miss a lower one, above all in a glass. After one round, a harder search put some charge over 0.1 eV lower in r²SCAN in 18 of 70 random defects, by 0.55 eV on average (19% of those formation energies) and up to 1.3. After two, a third round did so in 8 of 50 others, by 0.47 eV on average (23% of those formation energies) and up to 1.0. A state with fewer than two unpaired electrons had our DFT code's light search for lower electronic states, and its standard one lowered none of 180 such states. In 139 defects, VASP's r²SCAN levels on the same structures differed by 0.02 eV on average (0.8% of the first layer's HSE06 gap).", "notes": ["In HSE06 these atoms have left their sites in the clean stack, by up to 2.1 Å: in charge 0 and −1, O255. The energies and levels of such a charge include that rearrangement.", "In HSE06's charge 0 and −1 the defect's rebonding has left C1 short of a bond, about 5 Å away and 1.0 Å into the 4H-SiC from interface 2, the C face, (000-1), of 4H-SiC under SiO₂. In charge 0 an unpaired electron is centred there. A carrier on such an atom counts as staying at the defect, but the place given and the model of the images don't follow it there. ", "In HSE06's charge 0 and −1 one of the interface's own C–O bonds has broken (C11–O255), which takes up to two electrons. A level that breaks it may be the stack's own, and not the defect's.", "In HSE06's charge 0 and −1 the H is no atom or hydride, but still a proton on an anion, and each electron beyond charge +1 lies on the stack's own atoms beside it.", "The defect may have further levels in its own layer's wider gap, since a charge whose orbital lies in the bands of 4H-SiC can't be kept on it here.", "In charge +1 it lies 1.2 Å into the amorphous SiO₂ from interface 2, the C face, (000-1), of 4H-SiC under SiO₂."], "conventions": "Edges, levels and orbitals count from each functional's own valence edge of 4H-SiC, where that layer comes nearest to the defect. A formation energy has the Fermi level there, and exchanges atoms with H₂ molecules. Atoms keep their numbers in the clean stack. The near atoms' places count from the defect's centre, with z across the layers. Each is at its periodic image nearest that, so a bond may cross the cell's edge. An IAO charge is an atom's charge in our DFT code's intrinsic atomic orbitals. A distortion includes any shift of whole layers against each other, which so small a cell can exaggerate.", "band_edges_eV": {"HSE06": {"4H-SiC": {"valence": 0.0, "conduction": 3.13}, "amorphous SiO₂": {"valence": -2.57, "conduction": 4.9}}, "HISS": {"4H-SiC": {"valence": 0.0, "conduction": 3.67}, "amorphous SiO₂": {"valence": -2.93, "conduction": 5.61}}, "TASK": {"4H-SiC": {"valence": 0.0, "conduction": 2.96}, "amorphous SiO₂": {"valence": -2.35, "conduction": 6.14}}, "r²SCAN": {"4H-SiC": {"valence": 0.0, "conduction": 2.6}, "amorphous SiO₂": {"valence": -2.14, "conduction": 4.22}}, "G₀W₀ from HSE06, in the bulk crystal, on HSE06's scale, with no like correction to the defect's levels": {"known_error": "G₀W₀'s edges aren't shown to be better than the hybrids'. It has no vertex terms or vibrations, its gap of Si is 1.41 eV, or 26% over the 1.12 measured at room temperature, and a start from r²SCAN made seven crystals' gaps 6 to 15% narrower.", "4H-SiC": {"valence": -0.68, "conduction": 3.01}}}, "lowest held charges as the Fermi level rises through the gap of 4H-SiC": {"HSE06": ["+1", "0", "−1"], "HISS": ["+1", "0", "−1"], "TASK": ["0", "−1"], "r²SCAN": ["+1", "0", "−1"]}, "charge_transition_levels": [{"charges": "+1/0", "eV": {"HSE06": 1.05, "HISS": 1.34, "TASK": -0.33, "r²SCAN": 0.36}, "against 4H-SiC": {"in the gap": ["HSE06", "HISS", "r²SCAN"], "under the valence edge": ["TASK"]}, "in_HSE06": {"both_charges_can_be_the_lowest": true, "mass_weighted_distortion_angstrom_root_u": 12.4, "note": "The two charges differ in their bonds, so the distortion and any relaxation energy include that rebonding, which may have a barrier.", "from the edges of 4H-SiC, eV": {"over_valence": 1.05, "under_conduction": 2.09}, "from the edges of amorphous SiO₂, eV": {"over_valence": 3.62, "under_conduction": 3.86}, "eV in a cell of twice the area": 1.08}}, {"charges": "0/−1", "eV": {"HSE06": 1.94, "HISS": 2.36, "TASK": 1.61, "r²SCAN": 1.58}, "against 4H-SiC": {"in the gap": ["HSE06", "HISS", "TASK", "r²SCAN"]}, "in_HSE06": {"both_charges_can_be_the_lowest": true, "mass_weighted_distortion_angstrom_root_u": 1.5, "from the edges of 4H-SiC, eV": {"over_valence": 1.94, "under_conduction": 1.19}, "from the edges of amorphous SiO₂, eV": {"over_valence": 4.51, "under_conduction": 2.96}, "at the fixed atoms of charge 0": {"vertical_level_eV": 2.53, "relaxation_energy_eV": 0.59}, "eV in a cell of twice the area": 1.99}}], "U = E(q+1) + E(q−1) − 2E(q), in eV, by q": {"0": {"HSE06": 0.9, "HISS": 1.03, "TASK": 1.95, "r²SCAN": 1.22}}, "charge_states": [{"charge": "+1", "formation_energy_eV": {"HSE06": -0.93, "HISS": -1.25, "r²SCAN": -0.46}, "in_HSE06": {"net_spin_moment_mu_B": 0, "atoms": [{"atom": "H281", "bonds_angstrom": {"O255": 0.986}, "iao_charge": 0.42}], "new_bonds_angstrom": {"O255–H281": 0.99}, "largest_move_of_a_host_atom_angstrom": {"within 5 Å": 0.16, "beyond": 0.08}, "included_correction_for_periodic_images_eV": 0.14, "near_atoms_angstrom": {"H281": [-0.63, -0.39, 1.19], "O226": [0.81, -1.45, 0.81], "O255": [-1.3, -0.04, 1.83], "Si202": [2.31, -0.95, 1.27], "O272": [2.89, 0.47, 0.74], "Si196": [0.13, -2.95, 1.11], "O240": [0.77, -2.47, -1.87], "H184": [1.3, 2.1, 2.03], "O236": [-1.01, -3.04, -0.08], "O258": [-3.2, 0.36, 0.17], "Si197": [-2.79, 0.91, 1.61], "O234": [2.54, -0.47, -2.21], "C11": [-0.89, -0.1, 3.28], "O267": [1.56, 1.99, -2.28], "O235": [-2.12, 2.41, 1.75], "Si212": [-0.56, -3.35, -1.66], "Si27": [0.89, 0.39, 3.74]}}, "change of HSE06's formation energy in a cell of twice the area, eV": -0.01, "higher_forms_without_the_electronic_search": {"r²SCAN": [{"eV_higher": 0.29, "net_spin_moment_mu_B": 0, "new_bonds_angstrom": {"O226–H281": 1.06}}, {"eV_higher": 0.42, "net_spin_moment_mu_B": 0, "new_bonds_angstrom": {"O236–H281": 0.97}}, {"eV_higher": 0.55, "net_spin_moment_mu_B": 0, "new_bonds_angstrom": {"C11–Si197": 1.95, "O255–H281": 0.96}, "broken_bonds_angstrom": {"C1–Si197": 3.27, "C11–O255": 3.0}}, {"eV_higher": 0.89, "net_spin_moment_mu_B": 0, "new_bonds_angstrom": {"O258–H281": 0.97}}]}}, {"charge": "0", "formation_energy_eV": {"HSE06": 0.12, "HISS": 0.09, "r²SCAN": -0.1}, "in_HSE06": {"net_spin_moment_mu_B": 1, "atoms": [{"atom": "H281", "bonds_angstrom": {"O255": 0.962}, "iao_charge": 0.4}, {"atom": "C1", "bonds_angstrom": {"Si24": 1.826, "Si16": 1.832, "Si30": 1.833}, "bond_angles_degrees": [112.8, 115.3, 116.8], "iao_charge": -0.83, "iao_charge_in_the_clean_stack": -1.09}, {"atom": "Si197", "bonds_angstrom": {"O255": 1.618, "O258": 1.658, "O235": 1.66, "C11": 1.949}, "bond_angles_degrees": [102.0, 106.0, 107.2, 107.7, 112.8, 120.0], "iao_charge": 1.63, "iao_charge_in_the_clean_stack": 1.64}, {"atom": "C11", "bonds_angstrom": {"Si16": 1.887, "Si21": 1.898, "Si27": 1.933, "Si197": 1.949}, "bond_angles_degrees": [89.4, 105.1, 106.1, 107.0, 117.3, 128.1], "iao_charge": -1.07, "iao_charge_in_the_clean_stack": -0.57}, {"atom": "O255", "bonds_angstrom": {"H281": 0.962, "Si197": 1.618}, "bond_angles_degrees": [116.3], "iao_charge": -0.84, "iao_charge_in_the_clean_stack": -0.66}], "new_bonds_angstrom": {"C11–Si197": 1.95, "O255–H281": 0.96}, "broken_bonds_angstrom": {"C1–Si197": 3.15, "C11–O255": 2.98}, "largest_move_of_a_host_atom_angstrom": {"within 5 Å": 2.09, "beyond": 0.33}, "hirshfeld_spins": {"C1": 0.6}, "hyperfine_couplings_MHz": [{"atom": "C1", "isotope": "C-13", "isotropic": 105.4, "principal_values": [39.2, 39.3, 237.6]}, {"atom": "Si24", "isotope": "Si-29", "isotropic": 33.1, "principal_values": [31.6, 32.6, 35.2]}, {"atom": "C39", "isotope": "C-13", "isotropic": 24.7, "principal_values": [19.6, 19.8, 34.5]}, {"atom": "Si30", "isotope": "Si-29", "isotropic": 32.3, "principal_values": [30.9, 31.9, 34.0]}], "localised_orbitals": [{"eV": 2.51, "spin": "down", "filling": 0.0, "share_on_the_near_atoms": 0.73, "largest_shares": {"C1": 0.55}}], "included_correction_for_periodic_images_eV": 0.0, "near_atoms_angstrom": {"H281": [0.0, 0.0, 0.0], "O255": [-0.41, 0.84, 0.22], "O226": [0.98, -1.55, 0.7], "Si197": [-1.59, 0.8, 1.33], "Si202": [2.4, -0.96, 1.25], "O258": [-2.95, 0.24, 0.56], "O272": [3.0, 0.47, 0.73], "Si196": [0.18, -2.95, 1.08], "C11": [-1.02, 0.0, 3.01], "O236": [-0.97, -3.04, -0.12], "H184": [1.23, 2.18, 2.03], "O240": [0.8, -2.51, -1.93], "O234": [2.58, -0.52, -2.17], "O267": [1.69, 1.98, -2.24], "O235": [-1.86, 2.37, 1.77], "Si27": [0.76, 0.42, 3.64], "Si212": [-0.53, -3.38, -1.68], "Si21": [-1.37, -1.75, 3.65], "Si16": [-2.21, 1.14, 3.93], "C1": [-3.91, 0.65, 3.45], "Si30": [-4.31, -1.08, 3.9], "Si24": [-5.2, 1.9, 3.78]}}, "change of HSE06's formation energy in a cell of twice the area, eV": 0.02, "higher_forms_without_the_electronic_search": {"r²SCAN": [{"eV_higher": 0.94, "net_spin_moment_mu_B": 1, "new_bonds_angstrom": {"O255–H281": 0.96}, "broken_bonds_angstrom": {"C11–O255": 2.5}}, {"eV_higher": 1.72, "net_spin_moment_mu_B": 1, "new_bonds_angstrom": {"Si196–H281": 1.44}, "broken_bonds_angstrom": {"C8–Si196": 2.88}}, {"eV_higher": 2.35, "net_spin_moment_mu_B": 1}, {"eV_higher": 2.41, "net_spin_moment_mu_B": 1, "new_bonds_angstrom": {"H185–H281": 0.74}, "broken_bonds_angstrom": {"C4–H185": 2.24}}, {"eV_higher": 2.45, "net_spin_moment_mu_B": 1}]}}, {"charge": "−1", "formation_energy_eV": {"HSE06": 2.06, "HISS": 2.46, "r²SCAN": 1.48}, "in_HSE06": {"net_spin_moment_mu_B": 0, "atoms": [{"atom": "H281", "bonds_angstrom": {"O255": 0.96}, "iao_charge": 0.39}, {"atom": "C1", "bonds_angstrom": {"Si16": 1.774, "Si24": 1.786, "Si30": 1.787}, "bond_angles_degrees": [109.7, 111.7, 112.6], "iao_charge": -1.2, "iao_charge_in_the_clean_stack": -1.09}, {"atom": "Si197", "bonds_angstrom": {"O255": 1.634, "O235": 1.664, "O258": 1.664, "C11": 1.959}, "bond_angles_degrees": [102.7, 102.7, 103.3, 109.2, 111.7, 125.2], "iao_charge": 1.61, "iao_charge_in_the_clean_stack": 1.64}, {"atom": "C11", "bonds_angstrom": {"Si21": 1.883, "Si16": 1.907, "Si27": 1.916, "Si197": 1.959}, "bond_angles_degrees": [86.7, 105.4, 105.7, 109.6, 118.7, 126.8], "iao_charge": -1.08, "iao_charge_in_the_clean_stack": -0.57}, {"atom": "O255", "bonds_angstrom": {"H281": 0.96, "Si197": 1.634}, "bond_angles_degrees": [115.2], "iao_charge": -0.86, "iao_charge_in_the_clean_stack": -0.66}], "new_bonds_angstrom": {"C11–Si197": 1.96, "O255–H281": 0.96}, "broken_bonds_angstrom": {"C1–Si197": 2.96, "C11–O255": 2.93}, "largest_move_of_a_host_atom_angstrom": {"within 5 Å": 2.03, "beyond": 0.25}, "included_correction_for_periodic_images_eV": 0.03, "near_atoms_angstrom": {"H281": [-0.04, -0.01, 0.07], "O255": [-0.43, 0.84, 0.29], "O226": [0.97, -1.56, 0.71], "Si197": [-1.65, 0.8, 1.36], "Si202": [2.4, -0.97, 1.24], "O258": [-2.94, 0.24, 0.46], "O272": [3.0, 0.46, 0.73], "Si196": [0.17, -2.95, 1.1], "C11": [-1.02, 0.0, 3.03], "O236": [-0.97, -3.05, -0.11], "H184": [1.24, 2.17, 2.04], "O240": [0.8, -2.52, -1.93], "O234": [2.57, -0.52, -2.19], "O267": [1.67, 1.98, -2.25], "O235": [-1.84, 2.4, 1.77], "Si27": [0.75, 0.41, 3.63], "Si212": [-0.53, -3.38, -1.67], "Si21": [-1.37, -1.75, 3.65], "Si16": [-2.28, 1.12, 3.92], "C1": [-3.88, 0.65, 3.32], "Si30": [-4.27, -1.0, 3.87], "Si24": [-5.13, 1.84, 3.77]}}, "change of HSE06's formation energy in a cell of twice the area, eV": 0.07, "higher_forms_without_the_electronic_search": {"r²SCAN": [{"eV_higher": 0.71, "net_spin_moment_mu_B": 0, "new_bonds_angstrom": {"O255–H281": 0.99}, "broken_bonds_angstrom": {"C11–O255": 2.71}}, {"eV_higher": 0.88, "net_spin_moment_mu_B": 0, "new_bonds_angstrom": {"C11–Si197": 2.18, "O255–H281": 0.96}, "broken_bonds_angstrom": {"C11–O255": 2.5}}, {"eV_higher": 0.97, "net_spin_moment_mu_B": 0, "new_bonds_angstrom": {"C11–O235": 1.48, "O255–H281": 0.97}, "broken_bonds_angstrom": {"C2–O235": 3.23, "C11–O255": 3.6}}, {"eV_higher": 1.62, "net_spin_moment_mu_B": 0, "new_bonds_angstrom": {"Si196–H281": 1.45}}, {"eV_higher": 1.93, "net_spin_moment_mu_B": 0, "new_bonds_angstrom": {"Si200–H281": 1.5}}, {"eV_higher": 1.99, "net_spin_moment_mu_B": 0, "new_bonds_angstrom": {"Si212–H281": 1.49}}, {"eV_higher": 2.18, "net_spin_moment_mu_B": 0, "new_bonds_angstrom": {"H185–H281": 0.74}, "broken_bonds_angstrom": {"C4–H185": 4.03}}, {"eV_higher": 2.54, "net_spin_moment_mu_B": 0, "new_bonds_angstrom": {"Si197–H281": 1.53}}, {"eV_higher": 2.67, "net_spin_moment_mu_B": 0, "new_bonds_angstrom": {"Si201–H281": 1.54, "Si202–O222": 2.06}}]}}], "agreement_of_the_functionals": {"formation_energies_of_one_sign": "2 of 3"}, "run_times": ["r²SCAN relaxation in our DFT code, 31 runs (280 to 281 atoms): 40 to 1,524 s each on 16 vCPUs (AMD EPYC, AMD EPYC 9755, Intel Xeon, Intel Xeon 6975P-C).", "search of the defect's forms with the learned potential PET-MAD, 2 runs (281 atoms): 665 to 950 s each on 16 vCPUs (AMD EPYC).", "r²SCAN single point with a search for lower states in our DFT code, 6 runs (280 to 281 atoms): 90 to 458 s each on 16 vCPUs (AMD EPYC, Intel Xeon).", "r²SCAN rough single points on the proposed forms in our DFT code, 7 runs (281 atoms): 31 to 230 s each on 16 vCPUs (AMD EPYC, AMD EPYC 9755, Intel Xeon).", "relaxations with a learned potential, and not DFT, 6 runs (281 atoms): 10 to 30 s each on one shared H100.", "HSE06 relaxation in our DFT code, 4 runs (280 to 281 atoms): 263 to 737 s each on 16 vCPUs (AMD EPYC, Intel Xeon 6975P-C, Intel Xeon Platinum 8375C).", "HSE06 single point with a search for lower states in our DFT code (280 atoms): 31 s on one H200.", "HSE06 single point with a search for lower states in our DFT code, 4 runs (281 atoms): 729 to 1,286 s each on 32 vCPUs (AMD EPYC, Intel Xeon).", "HISS single point with a search for lower states in our DFT code, 3 runs (281 atoms): 431 to 949 s each on 32 vCPUs (AMD EPYC, Intel Xeon).", "HISS single point with a search for lower states in our DFT code (280 atoms): 70 s on one H200.", "TASK single point with a search for lower states in our DFT code, 4 runs (280 to 281 atoms): 89 to 422 s each on 16 vCPUs (AMD EPYC, Intel Xeon).", "HSE06 relaxation in our DFT code (560 atoms): 70 s on one H200.", "HSE06 relaxation in our DFT code, 3 runs (561 atoms): 38 to 64 s each on one H100."]}